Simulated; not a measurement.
{"formula": "BaBiTaO6", "space_group": "P-31c", "property": "spin–orbit splittings at the band edges", "method": {"name": "r²SCAN with spin–orbit coupling", "program": "dft", "known_error": "In our tests on 11 semiconductors with no atom heavier than tellurium, r²SCAN's split-off energies were typically 5% under the measured ones (in Carrier and Wei, arXiv:cond-mat/0403409), while its gaps are usually too narrow, and its spin splittings have had only one test against measurement (Sakano et al., arXiv:1205.3005)."}, "notes": ["The bands, and so the gap, were made self-consistent with spin–orbit coupling, with no atom moved.", "The crystal has an inversion, which with time reversal keeps every level twofold, so no band's spins are split.", "The remaining notes are on the crystal's structure and ground state.", "The gap in r²SCAN is typically 20 to 30% too narrow, by our tests."], "values": {"r²SCAN_gap_without_the_coupling_eV": 2.05, "r²SCAN_gap_with_the_coupling_eV": 2.08, "valence_top_at": "H", "conduction_bottom_at": "Γ", "valence_spin_splitting_meV": 0, "valence_spin_splitting_coefficient_α_eV_Å": 0, "conduction_spin_splitting_meV": 0, "conduction_spin_splitting_coefficient_α_eV_Å": 0}, "structure": {"cell": {"a": 5.516, "c": 11.36}, "sites": [["Ba", "2b", 0, 0, 0], ["Bi", "2c", "1/3", "2/3", 0.25], ["Ta", "2d", "2/3", "1/3", 0.25], ["O", "12i", 0.0144, 0.3977, 0.6493]], "relaxed_in": "r²SCAN", "starting_structure": "a calculated one from the Alexandria database"}, "ground_state": {"method": "r²SCAN", "program": "dft", "energy_above_hull_meV_per_atom": 50, "magnetic_order": "none"}, "notes_on_the_results": {"notes": ["Without the coupling, neither edge is a threefold level that lies clear of the other bands, so no split-off energy is given."]}, "run_times": {"this_property": ["r²SCAN+SOC single point with band energies (18 atoms, 32 k-points, with a search for the band edges over many further k-points): 13 s on 16 vCPUs (AMD EPYC)."]}}